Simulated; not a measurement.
{"formula": "BaHfS3", "space_group": "Pnma", "property": "electronic permittivity and Born charges", "method": {"name": "HSE06 perturbation theory, with the ions held, on the structure from r²SCAN", "program": "dft", "known_error": "In our tests of HSE06 on 19 crystals without moments, the electronic permittivity was typically 2% from the measured one, and at worst 35% too low."}, "notes": ["Those differ slightly, which adds to the error of any difference between the runs, and can by itself fail a check.", "The indices and the reflectance, at normal incidence, hold well below the gap and above the vibrations, and the polarisability is by Clausius and Mossotti's relation. A single permittivity is a mean over directions, and the single index and the reflectance follow from the mean electronic permittivity. The principal indices are listed lowest first, and the birefringence is their spread.", "Tensors have x along a and y in the plane of a and b, and a Born tensor is that of the atom at its site's listed position, with a row for each direction of the field. An element's sites are numbered in the structure's order.", "The structure's stability wasn't tested in HSE06.", "The values leave out spin–orbit coupling.", "The remaining notes are on the crystal's structure and ground state.", "The gap in r²SCAN is typically 20 to 30% too narrow, by our tests.", "With spin–orbit coupling a gap in r²SCAN is usually too narrow, so it needn't be nearer the real one than the gap without."], "caution": "Some of these results are doubtful; see the notes after them.", "structure": {"cell": {"a": 7.059, "b": 9.96, "c": 7.012}, "sites": [["Ba", "4c", 0.0412, 0.25, 0.4917], ["Hf", "4a", 0, 0, 0], ["S", "4c", 0.4961, 0.25, 0.5591], ["S", "8d", 0.2144, 0.5308, 0.7147]], "relaxed_in": "r²SCAN", "starting_structure": "a calculated one from the Materials Project"}, "values": {"electronic_permittivity": 7.04, "refractive_index": 2.65, "principal_refractive_indices": [2.646, 2.655, 2.659], "birefringence": 0.014, "reflectance_below_the_gap": 0.205, "electronic_polarisability_Å3_per_formula_unit": 19.7, "electronic_permittivity_tensor": [[7.05, 0, 0], [0, 7.07, 0], [0, 0, 7.0]], "born_charges_e": [{"site": "Ba", "mean": 2.73, "tensor": [[2.71, 0, 0.18], [0, 2.73, 0], [0.19, 0, 2.76]]}, {"site": "Hf", "mean": 6.95, "tensor": [[6.93, -0.02, -0.45], [0.01, 7.02, -0.57], [0.56, 0.73, 6.88]]}, {"site": "S1", "mean": -3.23, "tensor": [[-1.89, 0, -0.14], [0, -5.73, 0], [0, 0, -2.08]]}, {"site": "S2", "mean": -3.22, "tensor": [[-3.87, 0.05, 1.86], [0.06, -2.02, -0.01], [1.8, -0.05, -3.78]]}]}, "ground_state": {"method": "r²SCAN", "program": "dft", "energy_above_hull_meV_per_atom": 0, "magnetic_order": "none"}, "notes_on_the_results": {"notes": ["The field's k-mesh was a little too coarse. So HSE06's response is corrected by two thirds of the change that r²SCAN shows from that mesh to a converged one, since HSE06's electronic permittivity changed by about that share in our tests. Uncorrected, the mean electronic permittivity is 6.94.", "The remaining notes are on the crystal's structure and ground state.", "Learned potentials relaxed some other structures of this formula and put them higher, and DFT didn't calculate them, so one may still be lower."]}, "run_times": {"this_property": ["HSE06 single point (20 atoms, 8 k-points): 23 s on 16 vCPUs (AMD EPYC).", "HSE06 DFPT permittivity and Born charges with their ground state (20 atoms, 8 k-points): 22 min on 16 vCPUs (AMD EPYC).", "HSE06 DFPT permittivity and Born charges with their ground state (20 atoms, 32 k-points): 46 min on 32 vCPUs (AMD EPYC).", "r²SCAN DFPT permittivity and Born charges with their ground state, 2 runs (20 atoms): 1.7 min (8 k-points) and 3.3 min (32 k-points) on 16 vCPUs (AMD EPYC).", "r²SCAN DFPT permittivity and Born charges with their ground state (20 atoms, 36 k-points, further k-points of its own for the field's response): 2.1 min on 16 vCPUs (AMD EPYC).", "Together these used 32 vCPU-hours."]}}